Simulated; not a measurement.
{"film": "amorphous In–Ga–Zn oxide (In:Ga:Zn = 2:1:1)", "defect": "one added H", "series": "Added H atoms in amorphous In–Ga–Zn oxide (In:Ga:Zn = 2:1:1), from site to site", "method": "Plane-wave PAW DFT in our DFT code, at the one k-point (¼, ¼, ¼) and at the film's own fixed lattice. r²SCAN found the structures, with the middle of a smooth cutoff at 330 eV in the searches and then at 540 eV. HSE06, DD-PBE0 and HISS are single points at those structures, at 510 eV. DD-PBE0 has 1/ε∞ = 0.267 of exact exchange, by the film's calculated ε∞, and HISS is a double range-separated hybrid. An even number of electrons was relaxed without spin, and then tested for a lower magnetic state in r²SCAN, but in the hybrids only at saddles with a narrow gap. \"HSE06, relaxed\" is no single point, but has each structure converged again in HSE06. At each charge DFT relaxed starting structures about the site, and for a full shell that stayed there a learned potential proposed more. The lowest form at the site was taken, which needn't be the lowest in the cell. Where hops were searched, it then settled, step by step, into any lower minimum that it reaches with its electrons kept, either over less than 0.2 eV or, if that minimum is no hop away, by a way no higher than its lowest hop. Values are for the settled form unless they say otherwise. H was searched throughout one sphere, of radius 3.5 Å about an O, so its forms lie at different places. At +1 it's a hydroxyl. At −1 it was searched as H⁻ on metal, and separately as a hydroxyl beside two electrons that metals trap within 4.2 Å of the H, and a level takes the lower of those in each method unless it says otherwise. That second search mostly began by drawing two metals together as the O between them made way. It had no learned potential, hops or settling, so how fast its form arises is unknown, and charge 0 wasn't started from it. A hop moves an O or H by over 1.5 Å to another site, or changes what an H is bonded to. It keeps any trapped electrons at every minimum and saddle on its way, and in r²SCAN has a barrier back of at least 0.15 eV. Its barrier is r²SCAN's highest saddle over the start, with no zero-point energy or correction for images. Where it has several, those within 0.1 eV of that one were tested too, and some lower ones, as where its prefactor is large. Its rate adds the waiting time over any of them that lengthens the wait by a quarter or more in some method. An untested one may still be the slowest. A rate is along that one way, and counts no time in any minimum but the start. A hop's end may fall further. A single hop may be undone, so these aren't the activation energies of diffusion. Climbing-image nudged elastic bands (NEBs) ran towards the likeliest neighbouring minima. A saddle was sought at each hump, and any that converged was relaxed down both sides, until saddles, or NEBs with no hump, joined the two ends, or a few rounds had run. The lowest hops found are given, with each sort of end in turn. Rates are from harmonic transition-state theory with quantum modes and no thermal expansion, times Skodje and Truhlar's tunnelling factor for a parabolic barrier. A prefactor is one saddle's rate divided by exp(−barrier/kT), so it includes the zero-point energy, which the barrier leaves out. Every method's rate has r²SCAN's prefactor, in which any other mode within 15 cm⁻¹ of zero counts as 15. The modes are the whole cell's, at the lower cutoff. Structures and charges are r²SCAN's. In, Ga and Zn count as bonded to O within 2.65, 2.35 and 2.5 Å, and to H within 2.45, 2.2 and 2.25. A bond to O is broken or made if it passes that by 0.15 Å on both sides. Coordinates are in Å from the O, the vacant site, the H or the middle of two H.", "film's_making": "The film is modelled by 8 cubic, periodic and stoichiometric cells of 171 atoms, with no surface and no hydrogen of their own. A learned potential cooled each from a melt, at 10 K/ps from 1,900 to 700 K, at no pressure. r²SCAN relaxed the cells to zero pressure, though a cube keeps a shear stress of about 1 GPa, and aged them: it put a vacancy (neutral, and +2) or a proton at each O, or a hydride beside each metal atom, relaxed, undid that and relaxed again, and kept any form that was over 0.04 eV lower with no O–O or metal–metal bond. A wider search can still find lower ones. A sputtered or ALD film isn't made so, and its structure may differ.", "known_errors": "At 34 sites r²SCAN's search was repeated with twice the effort and another seed. Of their 50 lowest barriers, 37 stayed within 0.05 eV. The rest moved by a median of 24%, and three several-fold, mostly as the defect began in another form. At the full cutoff and with opposite finite differences, 12 hops' r²SCAN prefactors moved by 0.08 of a decade (root mean square; 20%), but the harmonic approximation itself wasn't tested. Converged again in cells eight times as large, in r²SCAN at the lower cutoff, 61 barriers moved by 0.10 eV (root mean square; 12% of their mean), and most where the defect rearranges the film widely. Nine more had saddles whose filled level lay over r²SCAN's conduction edge or within 0.3 eV of it, and at least four of those ionised. Even with their electrons kept at the defect, the nine fell by 25% on average (17% in HSE06 at those structures), and two by over 75%. At the same structures, 31 r²SCAN barriers differed in VASP by 0.05 eV (root mean square; 6%). Against the RPA at the same structures, 36 barriers of defects with H were on average 12% lower in r²SCAN, and 7 to 8% in HSE06 and DD-PBE0, while HISS's scattered by 12%. For 24 of bare vacancies, the root mean square difference was 5% in HSE06 and DD-PBE0, 10% in r²SCAN and 14% in HISS. ", "lab_check": "We found no measurement of single hops in a film, or of H⁻'s, so only H⁺'s long-range diffusion was tested. For H⁺ in crystalline In₂O₃, HSE06's diffusivity at 450 °C was 6 times the measured one, within our bar of 30 times, but its activation energy was 44% (0.21 eV) too high, which misses our bar of 25%. In amorphous InGaZnO₄, HSE06's diffusivity (a geometric mean of eight cells) was off from four measured ones by a factor of 12 (from the logarithms' root mean square), within the bar of 30, being about 12 times too low at 100 °C and 19 times too high at 400. Its activation energy was 54% (0.44 eV) over the slope through those four, which misses the bar of 25%, and the other methods' were 46 to 68% over. The search was widened after the first comparison, in which HSE06 had a factor of 14 and 61%. The four are from one study, by way of a later paper's figure, of films rich in H whose ratio we took to be 1:1:1, and don't lie on one line: deuterium's slope up to 200 °C is 0.89 eV, and H's from 300 °C is 1.29. In crystalline ZnO, where we set no bar as measured slopes disagree, HSE06's diffusivity at 300 °C was about 85 times two measured ones, which traps may lower. Models of films' anneals and transistors' drift that were built on like calculations have missed their tests against measurements.", "cell": {"atoms": "In36 Ga18 Zn18 O99", "side_Å": 13.07, "film's_density_g/cm³": 6.1}, "site": "cell 1, site 74, an O that was chosen at random, apart from its cell's others", "charges": [{"charge": "+1", "start": {"hydrogen_is": "a hydroxyl", "hydrogen": [{"nearest_O_Å": 0.978, "next_O_Å": 2.07, "between_those_O_Å": 2.98, "nearest_O's_metals": "Ga at 2.12 Å (6 O), In at 2.18 Å (6 O), In at 2.33 Å (6 O)", "Bader_charge_e": 0.61}]}, "search": "12 relaxations at neighbouring places, 20 NEBs and 27 saddles", "hops": [{"hop": "the proton moves to another O", "saddles_on_the_way": 1, "H_moves_Å": [1.03], "film's_change": {"furthest_move": "O by 0.30 Å"}, "saddle": {"its_unstable_mode_moves_most": "H", "hydrogen": [{"nearest_O_Å": 1.193, "next_O_Å": 1.33, "between_those_O_Å": 2.52, "nearest_O's_metals": "Ga at 1.87 Å (4 O), Zn at 2.17 Å (4 O), In at 2.25 Å (5 O)", "Bader_charge_e": 0.62}], "atoms_within_3.5_Å_of_the_moving_H_xyz": "H 0.00 0.00 0.00; O 0.27 0.17 1.15; O -0.33 -0.19 -1.27; Ga 0.91 1.90 1.52; O 0.12 -2.63 0.38; In 1.63 -1.59 1.49; In -1.17 1.81 -1.79; In -1.23 -2.13 -1.38; O -2.50 1.74 -0.07; Zn -0.90 0.04 2.96; O 2.34 2.11 0.37; Zn -3.28 0.04 0.34; O 3.05 -1.28 -0.10; O -2.75 -1.89 0.48; Ga 0.35 -0.25 -3.35; O 0.07 3.32 -0.95", "imaginary_wavenumber_cm⁻¹": 1008}, "end": {"hydrogen_is": "a hydroxyl", "hydrogen": [{"nearest_O_Å": 0.99, "next_O_Å": 1.96, "between_those_O_Å": 2.93, "nearest_O's_metals": "Ga at 1.90 Å (4 O), Zn at 2.16 Å (4 O), In at 2.32 Å (5 O)", "Bader_charge_e": 0.63}]}, "end_over_the_start_eV": {"r²SCAN": 0.3, "HSE06": 0.31, "DD-PBE0": 0.31, "HISS": 0.32, "HSE06, relaxed": 0.31}, "barrier_eV": {"r²SCAN": 0.49, "HSE06": 0.56, "DD-PBE0": 0.58, "HISS": 0.68, "HSE06, relaxed": 0.56}, "barrier's_range_across_methods": {"eV": 0.19, "percent_of_their_mean": 32}, "zero-point_change_eV": -0.16, "rates": {"100 °C": {"prefactor_THz": 5000.0, "log10_of_the_rate_per_second": {"r²SCAN": 9.0, "HSE06": 8.1, "DD-PBE0": 7.9, "HISS": 6.5, "HSE06, relaxed": 8.1}, "range_in_decades": 2.5, "H's_rate_over_D's": 3.4}, "250 °C": {"prefactor_THz": 1400.0, "log10_of_the_rate_per_second": {"r²SCAN": 10.4, "HSE06": 9.7, "DD-PBE0": 9.6, "HISS": 8.6, "HSE06, relaxed": 9.7}, "range_in_decades": 1.8, "H's_rate_over_D's": 2.6}, "400 °C": {"prefactor_THz": 740.0, "log10_of_the_rate_per_second": {"r²SCAN": 11.2, "HSE06": 10.6, "DD-PBE0": 10.5, "HISS": 9.8, "HSE06, relaxed": 10.7}, "range_in_decades": 1.4, "H's_rate_over_D's": 2.2}}}, {"hop": "the proton moves to another O", "saddles_on_the_way": 1, "H_moves_Å": [1.48], "film's_change": {"furthest_move": "O by 0.47 Å", "bonds_made": "1 Ga–O and 1 Zn–O"}, "saddle": {"its_unstable_mode_moves_most": "H", "hydrogen": [{"nearest_O_Å": 1.22, "next_O_Å": 1.29, "between_those_O_Å": 2.48, "nearest_O's_metals": "Ga at 1.97 Å (5 O), In at 2.18 Å (5 O), In at 2.41 Å (5 O), In at 2.64 Å (6 O)", "Bader_charge_e": 0.61}], "atoms_within_3.5_Å_of_the_moving_H_xyz": "H 0.00 0.00 0.00; O 0.06 -0.93 0.79; O -0.42 0.77 -0.96; In -1.67 -0.90 -1.19; In 1.63 -0.04 2.00; O 0.25 1.56 2.09; Ga 0.55 -2.70 0.08; Ga 0.25 0.95 -2.80; O 2.95 0.12 0.34; O 1.67 -2.13 -1.27; O -2.91 -0.58 0.80; O -0.98 -2.85 -1.03; In -1.73 -1.58 2.26; O -0.61 -0.90 -3.17; Zn 2.95 -0.73 -1.48; O 2.14 0.56 -2.69", "imaginary_wavenumber_cm⁻¹": 1191}, "end": {"hydrogen_is": "a hydroxyl", "hydrogen": [{"nearest_O_Å": 0.987, "next_O_Å": 1.96, "between_those_O_Å": 2.9, "nearest_O's_metals": "Ga at 2.17 Å (5 O), In at 2.20 Å (5 O), In at 2.36 Å (5 O)", "Bader_charge_e": 0.6}]}, "end_over_the_start_eV": {"r²SCAN": 0.56, "HSE06": 0.51, "DD-PBE0": 0.51, "HISS": 0.5, "HSE06, relaxed": 0.5}, "barrier_eV": {"r²SCAN": 0.89, "HSE06": 0.87, "DD-PBE0": 0.89, "HISS": 0.94, "HSE06, relaxed": 0.87}, "barrier's_range_across_methods": {"eV": 0.07, "percent_of_their_mean": 8}, "zero-point_change_eV": -0.12, "rates": {"100 °C": {"prefactor_THz": 750.0, "log10_of_the_rate_per_second": {"r²SCAN": 2.9, "HSE06": 3.1, "DD-PBE0": 2.9, "HISS": 2.1, "HSE06, relaxed": 3.1}, "range_in_decades": 1.0, "H's_rate_over_D's": 6.1}, "250 °C": {"prefactor_THz": 170.0, "log10_of_the_rate_per_second": {"r²SCAN": 5.7, "HSE06": 5.8, "DD-PBE0": 5.7, "HISS": 5.2, "HSE06, relaxed": 5.8}, "range_in_decades": 0.7, "H's_rate_over_D's": 3.4}, "400 °C": {"prefactor_THz": 84.0, "log10_of_the_rate_per_second": {"r²SCAN": 7.3, "HSE06": 7.4, "DD-PBE0": 7.3, "HISS": 6.9, "HSE06, relaxed": 7.4}, "range_in_decades": 0.5, "H's_rate_over_D's": 2.6}}}, {"hop": "the proton moves to another O", "saddles_on_the_way": 1, "H_moves_Å": [2.33], "film's_change": {"furthest_move": "O by 0.37 Å", "bonds_made": "1 Ga–O"}, "saddle": {"its_unstable_mode_moves_most": "H", "hydrogen": [{"nearest_O_Å": 1.238, "next_O_Å": 1.28, "between_those_O_Å": 2.42, "nearest_O's_metals": "Ga at 1.96 Å (6 O), In at 2.16 Å (6 O), In at 2.37 Å (6 O)", "Bader_charge_e": 0.6}], "atoms_within_3.5_Å_of_the_moving_H_xyz": "H 0.00 0.00 0.00; O -1.21 0.10 0.25; O 0.92 -0.16 -0.89; Ga -1.02 0.12 -1.70; Zn 1.94 -1.68 -0.09; O -0.44 2.27 -1.17; O 1.94 -0.87 1.76; In -2.34 -1.73 0.47; O -1.60 -1.75 -1.84; O 0.63 -3.05 0.09; In -2.24 2.23 0.06; In 2.28 1.18 -1.90; Zn 2.50 1.07 1.68; O -1.06 -2.20 2.24; O 2.58 2.14 0.00; O -0.15 0.31 -3.35; In 0.85 3.32 0.29; O -2.83 0.95 -1.78; In 0.47 -1.08 3.27", "imaginary_wavenumber_cm⁻¹": 1370}, "end": {"hydrogen_is": "a hydroxyl", "hydrogen": [{"nearest_O_Å": 0.971, "next_O_Å": 2.29, "between_those_O_Å": 2.86, "nearest_O's_metals": "Zn at 2.08 Å (4 O), In at 2.20 Å (5 O), Ga at 2.23 Å (6 O)", "Bader_charge_e": 0.58}]}, "end_over_the_start_eV": {"r²SCAN": 0.26, "HSE06": 0.25, "DD-PBE0": 0.25, "HISS": 0.29, "HSE06, relaxed": 0.25}, "barrier_eV": {"r²SCAN": 0.99, "HSE06": 1.03, "DD-PBE0": 1.05, "HISS": 1.19, "HSE06, relaxed": 1.03}, "barrier's_range_across_methods": {"eV": 0.2, "percent_of_their_mean": 18}, "zero-point_change_eV": -0.13, "rates": {"100 °C": {"prefactor_THz": 1500.0, "log10_of_the_rate_per_second": {"r²SCAN": 1.8, "HSE06": 1.2, "DD-PBE0": 0.9, "HISS": -0.8, "HSE06, relaxed": 1.2}, "range_in_decades": 2.6, "H's_rate_over_D's": 9.2}, "250 °C": {"prefactor_THz": 200.0, "log10_of_the_rate_per_second": {"r²SCAN": 4.8, "HSE06": 4.3, "DD-PBE0": 4.1, "HISS": 2.9, "HSE06, relaxed": 4.3}, "range_in_decades": 1.9, "H's_rate_over_D's": 3.7}, "400 °C": {"prefactor_THz": 86.0, "log10_of_the_rate_per_second": {"r²SCAN": 6.5, "HSE06": 6.2, "DD-PBE0": 6.0, "HISS": 5.1, "HSE06, relaxed": 6.2}, "range_in_decades": 1.5, "H's_rate_over_D's": 2.7}}}]}, {"charge": "−1", "start": {"hydrogen_is": "H on metal", "hydrogen": [{"nearest_O_Å": 2.397, "its_metals": "Ga at 1.78 Å (4 O), In at 2.03 Å (5 O)", "Bader_charge_e": -0.48}]}, "search": "22 relaxations at neighbouring places, 11 NEBs and 18 saddles", "ionising": "It can give electrons to the conduction band, as it becomes a hydroxyl. In r²SCAN the lowest such way found has its top 1.19 eV over the start. That is only an upper bound, and has no rate, since the band lies well over its true edge at this k-point.", "hops": "None with a converged saddle and its electrons trapped all the way was found within about 2.5 eV, which doesn't show that there is none."}], "note_on_the_runs": "A run of rough relaxations has up to four, with the time of all and the steps of the longest.", "run_times": ["rough r²SCAN relaxations of a search, in our DFT code, 9 runs (172 atoms): 121 to 599 s each on 8 vCPUs (AMD EPYC).", "rough r²SCAN bands, with their saddles and descents, in our DFT code, 31 runs (172 atoms): 449 to 2,455 s each on 8 vCPUs (AMD EPYC).", "r²SCAN saddle search and single point, in our DFT code, 4 runs (172 atoms): 250 to 612 s each on 8 vCPUs (AMD EPYC, Intel Xeon).", "single points in HSE06, DD-PBE0, HISS, with the search for lower states, in our DFT code, 6 runs (172 atoms): 39 to 58 s each on one H200.", "HSE06 saddle search and single point, in our DFT code, 3 runs (172 atoms): 33 to 49 s each on one H200.", "r²SCAN relaxation and single point, in our DFT code, 3 runs (172 atoms): 235 to 317 s each on 8 vCPUs (AMD EPYC).", "HSE06 relaxation and single point, in our DFT code, 3 runs (172 atoms): 23 to 38 s each on one H200.", "the whole cell's rough r²SCAN force constants, by finite differences, in our DFT code, 4 runs (172 atoms): 213 to 245 s each on one H200."]}